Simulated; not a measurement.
{"formula": "Ga3AlP4", "space_group": "P-43m", "property": "a dopant's or impurity's charge states, levels and formation energy", "of": {"defect": "Rh on Al's site"}, "series": ["Guests on Al's site in Ga3AlP4 (P-43m)", "Rh on Al's site in different crystals"], "results": {"r²SCAN": {"method": {"name": "r²SCAN supercell at one k-point, searched from several starting structures in PBEsol, corrected for its size, and set against HSE06's band edges, with the energies of the states that are stable or nearly so from a larger supercell of 96 atoms", "program": "VASP 6.6.1 for the supercells and the alignment of the band edges, and our DFT code for the host's permittivities, gap in HSE06 and competing phases, with our own scripts for the search, the relaxations and the size correction", "known_error": "As it's run here, against 33 measured levels of 4d and 5d metals on a site (21 in Si or Ge), this method was 0.18 eV off on average, or 14% of the gap (35% at worst), and mostly too high, where guessing mid-gap is 26% off. Any that it didn't find in the gap (5) count as at its edge. That passed our mark. The tests of the method as it's run here weren't blind: the calculation, and our rules for which values count, were refined after results on those cases had been seen, though nothing was fitted to them. Formation energies were checked only for 8 interstitial 3d metals in Si, and were 0.43 eV (16%) from measured ones on average, and mostly too low.", "formation_energies": "They are VASP's, all lowered by 0.03 eV, which is our DFT code's difference from it on single points at a charge of −1, each with its own elements. That is because VASP's PAW files here are lighter."}, "values": {"host_band_gap_in_HSE06_eV": 2.29, "stable_charges": [2, 1, -1, -2], "further_charges_may_be_stable": true, "transition_levels": [{"charges": "+2/+1", "above_valence_band_eV": 0.21, "below_conduction_band_eV": 2.07}, {"charges": "+1/-1", "above_valence_band_eV": 0.97, "below_conduction_band_eV": 1.31}, {"charges": "-1/-2", "above_valence_band_eV": 2.03, "below_conduction_band_eV": 0.26}], "formation_energy_with_fermi_level_at_valence_band_top_eV": {"+2": 1.47, "+1": 1.68, "0": 2.69, "-1": 3.63, "-2": 5.66, "-3": 8.15, "-4": 11.03}, "formation_energy_with_fermi_level_in_mid_gap_eV": 2.49, "growth_for_these_energies": {"favours_the_defect": "most", "chemical_potentials_from_elements_at_0_K_eV": {"Rh": -1.3, "Al": -1.03}, "in_equilibrium_with": ["solid AlP from the Materials Project", "solid RhP₂ from the Materials Project", "solid RhAl from the Materials Project"]}, "unpaired_electrons": {"+2": 0, "+1": 1, "-1": null, "-2": null}}, "bader_charges": {"method": "Bader's partition of r²SCAN's density in our DFT code, on VASP's structures and spins, in units of e. They are usually much smaller than formal charges.", "by_the_cell's_charge": {"+2": {"guest": 0.02, "atom_that_it_replaces": 2.21, "nearest_neighbours": [{"element": "P", "count": 4, "mean_charge": -0.54, "in_the_perfect_crystal": -1.24}]}, "+1": {"guest": 0.03, "atom_that_it_replaces": 2.21, "nearest_neighbours": [{"element": "P", "count": 4, "mean_charge": -0.61, "in_the_perfect_crystal": -1.24}]}, "−1": {"guest": 0.03, "atom_that_it_replaces": 2.21, "nearest_neighbours": [{"element": "P", "count": 4, "mean_charge": -0.75, "in_the_perfect_crystal": -1.24}]}, "−2": {"guest": -0.1, "atom_that_it_replaces": 2.21, "nearest_neighbours": [{"element": "P", "count": 4, "mean_charge": -0.76, "in_the_perfect_crystal": -1.24}]}}}, "second_code": {"method": "Our DFT code repeated the stable states in r²SCAN as single points on VASP's structures and spins, with its own PAW files and its own energies of the elements. It then searched each for a lower electronic state, with the spin free and the atoms held. The structures, the band edges, any change in a larger supercell and any hydrogen-like estimate are taken from the first calculation, so those aren't checked.", "levels_above_valence_band": {"(+2/+1)": {"VASP_eV": 0.21, "dft_eV": 0.22, "difference_as_percent_of_the_gap": 0.2}, "(+1/−1)": {"VASP_eV": 0.97, "dft_eV": 0.97, "difference_as_percent_of_the_gap": -0.3}, "(−1/−2)": {"VASP_eV": 2.03, "dft_eV": 2.02, "difference_as_percent_of_the_gap": -0.4}}, "formation_energy_from_the_elements_in_mid_gap": {"VASP_eV": 2.25, "dft_eV": 2.22}, "search_by_charge": {"+2": "It found no state more than 0.05 eV lower.", "+1": "It found no state more than 0.05 eV lower.", "−1": "It found no state more than 0.05 eV lower.", "−2": "It found no state more than 0.05 eV lower."}}, "g0w0": {"method": "Our DFT code ran G₀W₀ from r²SCAN, without spin–orbit coupling, on the host's own cell, with a k-mesh of 3×3×3, and on the defect's closed shells, with the supercell's 48 sites and one k-point. A closed shell's quasiparticle gives the level with the atoms held, and our own code corrects that for the cell's size, taking its charge as a point. VASP's energy of the relaxation that follows is added where an electron leaves, and subtracted where one arrives. A level that takes several electrons at once is the mean of its steps. These levels weren't converged in the cell's size or checked against measurements, and a d or f level can depend strongly on the functional from which G₀W₀ starts.", "host's_gap_eV": 2.5, "levels": {"(+2/+1)": {"r²SCAN's_level_as_percent_of_HSE06's_gap": 9, "G₀W₀'s_level_above_its_valence_band_eV": 0.24, "as_percent_of_its_gap": 9, "steps": [{"from_charge": 2, "to_charge": 1, "G₀W₀'s_level_with_the_atoms_held_eV": 0.3, "r²SCAN's_relaxation_energy_eV": 0.19, "change_in_a_larger_supercell_eV": 0.12}]}}}}, "HSE06": {"method": {"name": "HSE06 supercell at one k-point, with the atoms relaxed from where r²SCAN left them after a search in PBEsol, and corrected for its size, with r²SCAN's changes of energy in a larger supercell of 96 atoms", "program": "Our DFT code, after the semilocal runs in VASP 6.6.1, with our own scripts for the search, the relaxations and the size correction", "known_error": "As it's run here, against 33 measured levels of 4d and 5d metals on a site (21 in Si or Ge), this method was 0.12 eV off on average, or 10% of the gap (32% at worst), and mostly too high, where guessing mid-gap is 26% off. Any that it didn't find in the gap (6) count as at its edge. That passed our mark. The tests of the method as it's run here weren't blind: the calculation, and our rules for which values count, were refined after results on those cases had been seen, though nothing was fitted to them."}, "values": {"host_band_gap_eV": 2.29, "stable_charges": [2, 1, 0, -1, -2], "transition_levels": [{"charges": "+2/+1", "above_valence_band_eV": 0.09, "below_conduction_band_eV": 2.2}, {"charges": "+1/0", "above_valence_band_eV": 0.87, "below_conduction_band_eV": 1.42}, {"charges": "0/-1", "above_valence_band_eV": 0.88, "below_conduction_band_eV": 1.41}, {"charges": "-1/-2", "above_valence_band_eV": 2.03, "below_conduction_band_eV": 0.26}]}}, "DD-RSH-CAM": {"method": {"name": "DD-RSH-CAM supercell at one k-point, with the atoms relaxed from where r²SCAN left them after a search in PBEsol, and corrected for its size, with r²SCAN's changes of energy in a larger supercell of 96 atoms", "program": "Our DFT code, after the semilocal runs in VASP 6.6.1, with our own scripts for the search, the relaxations and the size correction", "known_error": "As it's run here, against 31 measured levels of 4d and 5d metals on a site (21 in Si or Ge), this method was 0.17 eV off on average, or 13% of the gap (32% at worst), and mostly too high, where guessing mid-gap is 25% off. Any that it didn't find in the gap (6) count as at its edge. That passed our mark. It gave no value for 2 more. The tests of the method as it's run here weren't blind: the calculation, and our rules for which values count, were refined after results on those cases had been seen, though nothing was fitted to them."}, "values": {"host_band_gap_eV": 2.37, "stable_charges": [2, 1, -1, -2], "further_charges_may_be_stable": true, "transition_levels": [{"charges": "+2/+1", "above_valence_band_eV": 0.15, "below_conduction_band_eV": 2.23}, {"charges": "+1/-1", "above_valence_band_eV": 0.88, "below_conduction_band_eV": 1.5}, {"charges": "-1/-2", "above_valence_band_eV": 2.16, "below_conduction_band_eV": 0.21}]}}}, "formation_energy_from_the_elements_in_mid_gap": {"about": "The guest comes from its element at 0 K, and any atom that it replaces returns to its own, so no compound limits their chemical potentials. The Fermi level is in the middle of HSE06's gap, and each method has its own lowest charge there. The elements have r²SCAN's structures and magnetic orders in each method, but for weak moments and moves worth under 0.05 eV, and any change that r²SCAN found in a larger supercell is added in each. Unless it's noted otherwise, the r²SCAN and rev-vdW-DF2 values are VASP's, shifted by our DFT code's difference from it on single points in r²SCAN. The HSE06 value comes from the same code and supercells as its levels, with no dispersion forces. The rev-vdW-DF2 value comes from single points in VASP on r²SCAN's structures and spins, at each charge within 0.5 eV of the lowest in r²SCAN. HSE06's and rev-vdW-DF2's formation energies haven't been checked against measurements. HSE06's value rests on elemental Rh, and a hybrid is poorly suited to a metal with partly filled d bands.", "r²SCAN": {"program": "VASP, shifted towards our DFT code", "charge": -1, "energy_eV": 2.22}, "HSE06": {"program": "our DFT code", "charge": -1, "energy_eV": 1.95, "by_charge_with_fermi_level_at_valence_band_top_eV": {"+2": 1.25, "+1": 1.34, "0": 2.21, "−1": 3.09, "−2": 5.12}}, "rev-vdW-DF2": {"program": "VASP, shifted towards our DFT code", "charge": -1, "energy_eV": 2.34}, "agreement": {"on_the_sign": "they agree", "spread_eV": 0.39, "spread_as_percent_of_the_mean_size": 18}}, "explaining_quantities": {"about": "These are for the first supercell, and the charges that came out stable, except those whose energy is only an estimate. Each functional relaxes from the last one's structure, and stops once it's predicted to gain under 8 meV more (16 in r²SCAN, after its first step), so distances may be a few hundredths of an Å off its own minimum, or still the last one's. One k-point can split bonds that should be equal, by as much as 6% for a soft centre in a narrow gap, and so a splitting of that size doesn't show a real distortion. A guest's move off its site may be false too. Orbitals are Kohn–Sham ones at the supercell's one k-point, which misses the band edges, and count from that functional's own valence-band top with no correction for the cell's charge, so they aren't transition levels. The nearest atoms needn't all be bonded.", "host_band_edges_on_r²SCAN's_structure_with_the_mean_potentials_aligned": {"r²SCAN": {"valence_band_top_eV": 0.0, "conduction_band_bottom_eV": 1.89}, "HSE06": {"valence_band_top_eV": -0.26, "conduction_band_bottom_eV": 2.03}}, "host_static_permittivity_in_r²SCAN_principal_values": [10.9, 10.9, 10.9], "r²SCAN": {"moments_and_shares": "within VASP's atomic spheres", "nearest_atoms_of_the_replaced_atom_Å": {"P": [2.36, 2.36, 2.36, 2.36]}, "by_charge": {"+2": {"nearest_atoms_Å": {"P": [2.28, 2.28, 2.29, 2.29]}, "guest_off_its_site_Å": 0.02, "largest_move_of_a_host_atom_Å": 0.09, "the_cell's_moment_μB": 0, "highest_filled_orbital": {"eV": -0.69, "percent_on_the_guest": 5}, "lowest_empty_orbital": {"eV": 0.34, "percent_on_the_guest": 44}}, "+1": {"nearest_atoms_Å": {"P": [2.29, 2.29, 2.3, 2.3]}, "guest_off_its_site_Å": 0.09, "largest_move_of_a_host_atom_Å": 0.13, "the_cell's_moment_μB": 1, "moment_on_the_guest_μB": 0.36, "highest_filled_orbital": {"eV": 0.13, "percent_on_the_guest": 40}, "lowest_empty_orbital": {"eV": 0.64, "percent_on_the_guest": 48}}, "-1": {"is_settled": false, "nearest_atoms_Å": {"P": [2.33, 2.33, 2.33, 2.33]}, "guest_off_its_site_Å": 0.01, "largest_move_of_a_host_atom_Å": 0.04, "the_cell's_moment_μB": 3, "moment_on_the_guest_μB": 1.29, "highest_filled_orbital": {"eV": 0.65, "percent_on_the_guest": 46}, "lowest_empty_orbital": {"percent_on_the_guest": 56}}, "-2": {"is_settled": false, "nearest_atoms_Å": {"P": [2.3, 2.3, 2.32, 2.32]}, "guest_off_its_site_Å": 0.17, "largest_move_of_a_host_atom_Å": 0.15, "the_cell's_moment_μB": 2, "moment_on_the_guest_μB": 0.91, "highest_filled_orbital": {"eV": 1.13, "percent_on_the_guest": 55}, "lowest_empty_orbital": {"eV": 1.8, "percent_on_the_guest": 56}}}}, "HSE06": {"moments_and_shares": "Hirshfeld's and Voronoi's, in our DFT code", "nearest_atoms_of_the_replaced_atom_Å": {"P": [2.36, 2.36, 2.36, 2.36]}, "by_charge": {"+2": {"nearest_atoms_Å": {"P": [2.26, 2.27, 2.27, 2.28]}, "guest_off_its_site_Å": 0.02, "largest_move_of_a_host_atom_Å": 0.11, "the_cell's_moment_μB": 0, "highest_filled_orbital": {"eV": -0.74, "percent_on_the_guest": 2}, "lowest_empty_orbital": {"eV": 0.76, "percent_on_the_guest": 28}}, "+1": {"nearest_atoms_Å": {"P": [2.28, 2.28, 2.29, 2.29]}, "guest_off_its_site_Å": 0.11, "largest_move_of_a_host_atom_Å": 0.15, "the_cell's_moment_μB": 1, "moment_on_the_guest_μB": 0.38, "highest_filled_orbital": {"eV": -0.01, "percent_on_the_guest": 22}, "lowest_empty_orbital": {"eV": 1.03, "percent_on_the_guest": 31}}, "0": {"nearest_atoms_Å": {"P": [2.28, 2.28, 2.29, 2.29]}, "largest_move_of_a_host_atom_Å": 0.24, "the_cell's_moment_μB": 0, "highest_filled_orbital": {"eV": 0.19, "percent_on_the_guest": 24}, "lowest_empty_orbital": {"eV": 1.45, "percent_on_the_guest": 34}}, "-1": {"no_atom_moved_in_this_functional": true, "nearest_atoms_Å": {"P": [2.33, 2.33, 2.33, 2.33]}, "guest_off_its_site_Å": 0.01, "largest_move_of_a_host_atom_Å": 0.04, "the_cell's_moment_μB": 3, "moment_on_the_guest_μB": 1.46, "highest_filled_orbital": {"eV": 0.52, "percent_on_the_guest": 27}, "lowest_empty_orbital": {"eV": 1.95, "percent_on_the_guest": 37}}, "-2": {"nearest_atoms_Å": {"P": [2.3, 2.3, 2.32, 2.32]}, "guest_off_its_site_Å": 0.19, "largest_move_of_a_host_atom_Å": 0.15, "the_cell's_moment_μB": 2, "moment_on_the_guest_μB": 1.05, "highest_filled_orbital": {"eV": 1.02, "percent_on_the_guest": 30}, "lowest_empty_orbital": {"eV": 2.4, "percent_on_the_guest": 32}}}}, "DD-RSH-CAM": {"moments_and_shares": "Hirshfeld's and Voronoi's, in our DFT code", "nearest_atoms_of_the_replaced_atom_Å": {"P": [2.35, 2.35, 2.35, 2.35]}, "by_charge": {"+2": {"nearest_atoms_Å": {"P": [2.25, 2.25, 2.26, 2.27]}, "guest_off_its_site_Å": 0.02, "largest_move_of_a_host_atom_Å": 0.11, "the_cell's_moment_μB": 0, "highest_filled_orbital": {"eV": -0.72, "percent_on_the_guest": 1}, "lowest_empty_orbital": {"eV": 0.94, "percent_on_the_guest": 27}}, "+1": {"nearest_atoms_Å": {"P": [2.27, 2.27, 2.29, 2.29]}, "guest_off_its_site_Å": 0.1, "largest_move_of_a_host_atom_Å": 0.15, "the_cell's_moment_μB": 1, "moment_on_the_guest_μB": 0.42, "highest_filled_orbital": {"eV": -0.05, "percent_on_the_guest": 19}, "lowest_empty_orbital": {"eV": 1.23, "percent_on_the_guest": 31}}, "-1": {"nearest_atoms_Å": {"P": [2.34, 2.34, 2.34, 2.34]}, "guest_off_its_site_Å": 0.0, "largest_move_of_a_host_atom_Å": 0.03, "the_cell's_moment_μB": 3, "moment_on_the_guest_μB": 1.64, "highest_filled_orbital": {"eV": 0.38, "percent_on_the_guest": 22}, "lowest_empty_orbital": {"eV": 2.21, "percent_on_the_guest": 37}}, "-2": {"nearest_atoms_Å": {"P": [2.3, 2.31, 2.33, 2.33]}, "guest_off_its_site_Å": 0.2, "largest_move_of_a_host_atom_Å": 0.15, "the_cell's_moment_μB": 2, "moment_on_the_guest_μB": 1.18, "highest_filled_orbital": {"eV": 0.98, "percent_on_the_guest": 33}, "lowest_empty_orbital": {"eV": 2.66, "percent_on_the_guest": 23}}}}}, "structure": {"host": {"relaxed_in": "r²SCAN", "relaxed_by": "our DFT code", "cell": {"a": 5.459}, "sites": [["Ga", "3c", 0, 0.5, 0.5], ["Al", "1a", 0, 0, 0], ["P", "4e", 0.25, 0.25, 0.25]], "starting_structure": "an ordered model of a disordered alloy, made by putting other elements into a structure from the Materials Project or the Crystallography Open Database and relaxing it with the learned potential PET-OMat"}, "defect_in_r²SCAN": {"supercell_vectors_Å": [[-5.459, -5.459, 5.459], [-5.459, 5.459, 5.459], [-5.459, 0.0, -10.919]], "the_16_nearest_atoms_from_the_guest_by_charge_Å": {"+2": [["P", 1.32, 1.32, 1.31], ["P", -1.3, 1.32, -1.33], ["P", 1.32, -1.31, -1.32], ["P", -1.32, -1.33, 1.32], ["Ga", -2.72, -2.73, -0.07], ["Ga", 0.07, -2.73, 2.72], ["Ga", -2.73, 0.05, 2.73], ["Ga", 2.73, -2.73, 0.04], ["Ga", -0.04, 2.74, 2.73], ["Ga", -0.05, -2.73, -2.74], ["Ga", -2.73, 2.74, 0.03], ["Ga", 2.75, -0.05, 2.72], ["Ga", -2.73, -0.05, -2.75], ["Ga", 0.06, 2.74, -2.76], ["Ga", 2.74, 0.05, -2.75], ["Ga", 2.76, 2.74, -0.06]], "+1": [["P", 1.3, 1.38, 1.29], ["P", -1.3, 1.38, -1.28], ["P", 1.41, -1.2, -1.37], ["P", -1.4, -1.19, 1.38], ["Ga", -0.03, -2.6, -2.72], ["Ga", 0.03, -2.6, 2.72], ["Ga", -2.74, -2.61, -0.02], ["Ga", 2.75, -2.61, 0.02], ["Ga", -2.73, 0.06, -2.71], ["Ga", 2.73, 0.06, 2.72], ["Ga", 0.03, 2.8, -2.71], ["Ga", -0.02, 2.8, 2.71], ["Ga", 2.73, 2.8, -0.03], ["Ga", -2.73, 2.81, 0.04], ["Ga", -2.77, 0.12, 2.78], ["Ga", 2.78, 0.12, -2.78]], "-1, not settled": [["P", 1.34, 1.35, 1.34], ["P", 1.35, -1.34, -1.35], ["P", -1.33, 1.35, -1.35], ["P", -1.34, -1.34, 1.34], ["Ga", 2.72, 0.02, 2.71], ["Ga", -2.71, 0.02, -2.72], ["Ga", -2.71, 2.72, -0.02], ["Ga", -2.71, -0.02, 2.72], ["Ga", -2.71, -2.72, 0.02], ["Ga", 0.01, 2.72, 2.71], ["Ga", -0.02, -2.72, 2.72], ["Ga", 2.72, -2.72, -0.02], ["Ga", 2.72, 2.72, 0.01], ["Ga", 0.02, -2.72, -2.72], ["Ga", -0.01, 2.72, -2.72], ["Ga", 2.72, -0.02, -2.72]], "-2, not settled": [["P", 1.41, -1.15, -1.4], ["P", -1.41, -1.15, 1.4], ["P", -1.29, 1.44, -1.28], ["P", 1.29, 1.44, 1.29], ["Ga", 0.05, -2.53, -2.71], ["Ga", -0.05, -2.53, 2.72], ["Ga", -2.73, -2.54, 0.06], ["Ga", 2.73, -2.54, -0.05], ["Ga", -2.7, 0.2, -2.69], ["Ga", 2.69, 0.2, 2.69], ["Ga", -0.03, 2.84, -2.68], ["Ga", 0.03, 2.84, 2.68], ["Ga", 2.76, 0.12, -2.76], ["Ga", 2.69, 2.84, 0.03], ["Ga", -2.76, 0.12, 2.76], ["Ga", -2.69, 2.84, -0.03]]}}}, "notes": {"on all the methods": ["Charges from +2 to −4 were calculated, in a supercell of 48 atoms whose images lie 9.5 Å apart. There, at one mean-value k-point, away from Γ, VASP relaxed 58 defect structures with PBEsol, and then, with r²SCAN, the best at each charge that the defect held. A relaxation stops, often at its first step in the second functional, once it is predicted to gain under 4 meV more in the first or 8 meV in the second (16 after its first step), and that gain is counted. One that runs out of steps may have up to 50 meV left. The size correction (after Kumagai and Oba) uses a static permittivity of 10.9. Of the structures in PBEsol, 32 began from random distortions, at charges of +2, +1, 0, −1, −2 and −3. Where PBEsol left other forms near the best there, the lowest few were relaxed in r²SCAN too. That stage found no clearly lower state that is counted.", "An electron that might trap itself beside it wasn't sought.", "Only the nearest neighbours are listed, so longer bonds may be left out.", "Every value leaves out spin–orbit coupling, which in r²SCAN narrows the host's gap by 0.02 eV (1%).", "The host was relaxed with its symmetry kept. On a coarser k-mesh that both codes took, VASP's gap with the supercell's PAW files differs from our DFT code's in HSE06 by +0.000 eV (+0.0%), and in DD-RSH-CAM by +0.007 eV (+0.3%).", "DD-RSH-CAM's share of exact exchange comes from the electronic permittivity in r²SCAN, and wasn't made self-consistent. Fitted to the screening in the random-phase approximation on r²SCAN's bands, its inverse range is 1.25 Å⁻¹.", "The search can still miss a lower structure. In 91 settled defects of a random sample, twelve further random starting structures at each charge that they held lowered the least energy at some Fermi level by over 0.1 eV in 11, in r²SCAN's first supercell. The median of those falls was 0.4 eV (17% of the gap), and the largest 1.9 eV. Counting unstable charges too, 27 of 424 states fell by over 0.1 eV. This record's values include no such further random structures.", "To scale any error here, 0.1 eV is 4.4% of this crystal's gap in HSE06. The tests and other runs of ours that the methods' notes cite mostly used earlier builds of the programs."], "on r²SCAN": ["Aligned by the mean electrostatic potential, HSE06's valence-band top lies 0.26 eV below r²SCAN's, and its conduction-band bottom 0.14 eV above r²SCAN's, whose gap is 1.89 eV with the supercell's settings. Unless it is said below, a deep level stays put while those edges move, so its depth changes by that edge's shift.", "With r²SCAN, VASP also relaxed the states that are stable or nearly so in a larger supercell, of 96 atoms whose images lie 13.4 Å apart, and corrected them likewise. That changed their energies by −0.40 eV at +2, −0.28 eV at +1, +0.11 eV at 0, −0.10 eV at −1, +0.02 eV at −2 and −0.03 eV at −3. The results include those changes, while the structures and the relaxation that follows a capture are the first cell's. Any other charge takes the change of the nearest one that was repeated. Counting from the valence-band top, the first cell alone gave (+2/+1) at 0.09 eV; (+1/0) at 0.62 eV; (0/−1) at 1.15 eV; (−1/−2) at 1.92 eV. A still larger cell might move (+2/+1) and (−1/−2) by up to as much again, either way.", "The level (+1/−1) takes more than one electron at once, but there the charge 0 lies 0.03 eV higher, so near that a negative U isn't shown.", "At a charge of −1, with three unpaired electrons and 64% of the atoms' spin on one Rh, it has 4 P at 2.33 Å, where Al had 4 P at 2.36 Å. At a charge of +1, with one unpaired electron and 54% of the atoms' spin on one Rh, it has 4 P at 2.30 Å, where Al had 4 P at 2.36 Å. At a charge of +2, it has 4 P at 2.28 Å, where Al had 4 P at 2.36 Å. At a charge of −2, with two unpaired electrons and 67% of the atoms' spin on one Rh, it has 4 P at 2.31 Å, where Al had 4 P at 2.36 Å.", "These energies put the crystal 3 meV per atom above its competing phases of other formulas, which is within the functional's error, so it is taken as level with them, which narrows the chemical potentials' range or fixes them.", "At a charge of +1 the defect can capture an electron from the conduction-band bottom, which frees 1.28 eV. Its luminescence isn't settled, since the larger supercell changed its two charges' energies unequally, and gave no relaxation energy that applies to it. The atoms then move, by 2.6 amu^½ Å in mass-weighted distance. Any error in HSE06's gap passes into these energies. This capture is at the level (+1/0), 1.01 eV above the valence-band top and 1.28 eV below the conduction-band bottom. That isn't among the levels above, since the state at a charge of 0 misses being stable by 0.03 eV where it comes nearest. In that state, it has 4 P at 2.29 Å, where Al had 4 P at 2.36 Å.", "Where Rh has a partly filled d or f shell, its levels are less sure, since r²SCAN misplaces such a shell. The spin isn't settled, since in the first supercell, with one unpaired electron the charge of −1 lies only about 0.09 eV higher than with three; and with no unpaired electrons the charge of −2 lies only about 0.13 eV higher than with two. That near the valence-band top, and at so high a charge, (+2/+1) may not lie in the gap at all, given the error of the correction for the cell's size. That near the conduction-band bottom, and at so high a charge, (−1/−2) may not lie in the gap at all, given the error of the correction for the cell's size. No sure result came of the search for a distortion that traps a hole at a charge of 0, so a lower state at a charge of +1 may have been missed.", "The size correction reaches 2.4 eV in the first supercell, so the energy at a charge of −4 is less sure. The level (+2/+1) lies inside r²SCAN's own valence band, and would leave the gap if it moved with that edge to HSE06's.", "The chemical potentials rest on energies at 0 K in r²SCAN, by our DFT code, of the elements, the host and any competing phases, each relaxed within its symmetry and searched for lower magnetic states in small cells. Those phases were picked from lists of known and predicted crystals by earlier calculations and learned potentials' estimates, so one may have been missed. Unmeasured cells that seem to be only the host with a little of the guest weren't counted."], "on HSE06": ["Our DFT code then relaxed the perfect cell and ten of the defect's structures in HSE06, on the same lattice. The perfect cell's atoms hardly moved. The valence-band top and the gap of 2.29 eV are HSE06's by our DFT code for the crystal's own cell, whose atoms were relaxed likewise, but on a k-mesh and with its symmetry kept. That hardly changed the gap.", "At each structure's end our DFT code searched for a lower electronic state, with the net spin free. The atoms were held in that search, so it can miss a state that is lower only once they have moved. For the states that count it found none more than 0.03 eV lower.", "With r²SCAN, VASP also relaxed the states that are stable or nearly so in a larger supercell, of 96 atoms whose images lie 13.4 Å apart, and corrected them likewise. That changed their energies by −0.40 eV at +2, −0.28 eV at +1, +0.11 eV at 0, −0.10 eV at −1, +0.02 eV at −2 and −0.03 eV at −3. HSE06 wasn't run in that cell, and its energies at those charges are given the same changes. A still larger cell might move a level by up to as much again, either way. Any other charge takes the change of the nearest one that was repeated.", "As the Fermi level rises through the gap, the defect's charge goes from +2 to +1, then 0, then −1, then −2. (+2/+1) lies 0.09 eV above the valence-band top and 2.20 eV below the conduction-band bottom. (+1/0) lies 0.87 eV above the valence-band top and 1.42 eV below the conduction-band bottom. (0/−1) lies 0.88 eV above the valence-band top and 1.41 eV below the conduction-band bottom. (−1/−2) lies 2.03 eV above the valence-band top and 0.26 eV below the conduction-band bottom.", "Counting from the valence-band top, the study from r²SCAN's energies, in the same gap, has (+2/+1) at 0.21 eV; (+1/−1) at 0.97 eV; (−1/−2) at 2.03 eV.", "At a charge of 0, it has 4 P at 2.29 Å, where Al had 4 P at 2.36 Å, and lies 0.3 Å off the site. At a charge of +1, with one unpaired electron and 38% of the atoms' spin on one Rh, it has 4 P at 2.29 Å, where Al had 4 P at 2.36 Å. At a charge of −1, with three unpaired electrons and 49% of the atoms' spin on one Rh, it has 4 P at 2.33 Å, where Al had 4 P at 2.36 Å. At a charge of +2, it has 4 P at 2.27 Å, where Al had 4 P at 2.36 Å. At a charge of −2, with two unpaired electrons and 52% of the atoms' spin on one Rh, it has 4 P at 2.31 Å, where Al had 4 P at 2.36 Å.", "The defect's own relaxation in HSE06 gained 0.01 eV at +2, 0.01 eV at +1, 0.01 eV at 0, 0.00 eV at −1, 0.01 eV at −2, 0.01 eV at −3 and 0.01 eV at −4.", "At a charge of +1 the defect can capture an electron from the conduction-band bottom, which frees 1.42 eV. Its luminescence isn't settled, since the larger supercell changed its two charges' energies unequally, and gave no relaxation energy that applies to it. The atoms then move, by 2.8 amu^½ Å in mass-weighted distance. Any error in HSE06's gap passes into these energies.", "Where Rh has a partly filled d or f shell, its levels are less sure, since its starting structures and spins come from semilocal functionals, and a hybrid too can misplace such a shell. That near the valence-band top, and at so high a charge, (+2/+1) may not lie in the gap at all, given the error of the correction for the cell's size. That near the conduction-band bottom, and at so high a charge, (−1/−2) may not lie in the gap at all, given the error of the correction for the cell's size. No sure result came of the search for a distortion that traps a hole at a charge of 0, so a lower state at a charge of +1 may have been missed.", "The charge 0 is stable by only 0.01 eV, which is within this method's error, so it may not be stable at all."], "on DD-RSH-CAM": ["Our DFT code then relaxed the perfect cell and ten of the defect's structures in DD-RSH-CAM, on the same lattice. The perfect cell's atoms moved by up to 0.01 Å, which gained 0.01 eV, and the defect's structures were given the same moves beforehand. The valence-band top and the gap of 2.38 eV are DD-RSH-CAM's by our DFT code for the crystal's own cell, whose atoms were relaxed likewise, but on a k-mesh and with its symmetry kept. That widened the gap by 0.01 eV. DD-RSH-CAM's share of exact exchange falls from 100% at short range to 11% at long range, which is the inverse of the crystal's electronic permittivity, and is half way between at 0.4 Å.", "At each structure's end our DFT code searched for a lower electronic state, with the net spin free. The atoms were held in that search, so it can miss a state that is lower only once they have moved. For the states that count it found none more than 0.03 eV lower.", "With r²SCAN, VASP also relaxed the states that are stable or nearly so in a larger supercell, of 96 atoms whose images lie 13.4 Å apart, and corrected them likewise. That changed their energies by −0.40 eV at +2, −0.28 eV at +1, +0.11 eV at 0, −0.10 eV at −1, +0.02 eV at −2 and −0.03 eV at −3. DD-RSH-CAM wasn't run in that cell, and its energies at those charges are given the same changes. A still larger cell might move a level by up to as much again, either way. Any other charge takes the change of the nearest one that was repeated.", "As the Fermi level rises through the gap, the defect's charge goes from +2 to +1, then −1, then −2. (+2/+1) lies 0.15 eV above the valence-band top and 2.23 eV below the conduction-band bottom. (+1/−1) lies 0.88 eV above the valence-band top and 1.50 eV below the conduction-band bottom. It takes more than one electron at once, but there the charge 0 lies 0.06 eV higher, so near that a negative U isn't shown. (−1/−2) lies 2.16 eV above the valence-band top and 0.21 eV below the conduction-band bottom.", "Counting from the valence-band top, the study from r²SCAN's energies, in HSE06's gap of 2.3 eV, has (+2/+1) at 0.21 eV; (+1/−1) at 0.97 eV; (−1/−2) at 2.03 eV. That puts (+2/+1) 2.07 eV, (+1/−1) 1.31 eV and (−1/−2) 0.26 eV below HSE06's conduction-band bottom.", "At a charge of +1, with one unpaired electron and 42% of the atoms' spin on one Rh, it has 4 P at 2.28 Å, where Al had 4 P at 2.35 Å. At a charge of −1, with three unpaired electrons and 55% of the atoms' spin on one Rh, it has 4 P at 2.34 Å, where Al had 4 P at 2.35 Å. At a charge of +2, it has 4 P at 2.26 Å, where Al had 4 P at 2.35 Å. At a charge of −2, with two unpaired electrons and 59% of the atoms' spin on one Rh, it has 4 P at 2.30 to 2.33 Å, where Al had 4 P at 2.35 Å.", "The defect's own relaxation in DD-RSH-CAM gained 0.01 eV at +2, 0.01 eV at +1, 0.01 eV at 0, 0.02 eV at −1, 0.02 eV at −2, 0.01 eV at −3 and 0.01 eV at −4.", "The following capture's numbers are only for information, and aren't settled, since one of its two states isn't counted as stable. At a charge of +1 the defect can capture an electron from the conduction-band bottom, which frees 1.44 eV. Its luminescence isn't settled, since the larger supercell changed its two charges' energies unequally, and gave no relaxation energy that applies to it, so these numbers are only for information. Of that relaxation, 0.04 eV is the correction for the cell's size, mostly for the ions' polarisation beyond it. The motion and its forces are only those within the cell. By the forces that set off that motion, the phonons' mean energy is 27 meV, and so the Huang–Rhys factor is 9.4. That makes the band 0.19 eV wide at half its height in the cold, and 0.28 eV at 300 K. The two states' parabolas cross 1.4 eV up, which is the classical barrier to capture without light. Any error in DD-RSH-CAM's gap passes into these energies. This capture is at the level (+1/0), 0.93 eV above the valence-band top and 1.44 eV below the conduction-band bottom. That isn't among the levels above, since the state at a charge of 0 misses being stable by 0.06 eV where it comes nearest. In that state, it has 4 P at 2.28 Å, where Al had 4 P at 2.35 Å, and lies 0.3 Å off the site.", "Where Rh has a partly filled d or f shell, its levels are less sure, since its starting structures and spins come from semilocal functionals, and a hybrid too can misplace such a shell. That near the valence-band top, and at so high a charge, (+2/+1) may not lie in the gap at all, given the error of the correction for the cell's size. That near the conduction-band bottom, and at so high a charge, (−1/−2) may not lie in the gap at all, given the error of the correction for the cell's size. No sure result came of the search for a distortion that traps a hole at a charge of 0, so a lower state at a charge of +1 may have been missed."]}, "run_times": ["HSE06 single point, with a search for lower states, in our DFT code, 2 runs (48 atoms): 100 to 178 s each on 8 vCPUs (AMD EPYC, Intel Xeon).", "HSE06 relaxation, with a search for lower states, in our DFT code, 11 runs (48 atoms): 170 to 627 s each on 8 vCPUs (AMD EPYC, Intel Xeon).", "HSE06 band edges of the host in our DFT code, 2 runs (8 atoms): 13 s each on 16 vCPUs (AMD EPYC).", "HSE06 relaxation of the host's own cell in our DFT code (8 atoms): 9 s on 8 vCPUs (AMD EPYC).", "DD-RSH-CAM single point, with a search for lower states, in our DFT code, 2 runs (48 atoms): 144 to 170 s each on 8 vCPUs (AMD EPYC, Intel Xeon).", "DD-RSH-CAM relaxation, with a search for lower states, in our DFT code, 11 runs (48 atoms): 154 to 1,150 s each on 8 vCPUs (AMD EPYC, Intel Xeon).", "DD-RSH-CAM band edges of the host in our DFT code, 2 runs (8 atoms): 11 s each on 16 vCPUs (AMD EPYC).", "DD-RSH-CAM relaxation of the host's own cell in our DFT code (8 atoms): 35 s on 8 vCPUs (Intel Xeon).", "HSE06 single point of a reference in our DFT code, 2 runs (1 atoms): 7 to 16 s each on 8 vCPUs (AMD EPYC).", "r²SCAN single point, with a search for lower states, in our DFT code, 5 runs (48 atoms): 27 to 57 s each on 8 vCPUs (AMD EPYC, Intel Xeon).", "r²SCAN single point of a reference in our DFT code, 2 runs (1 atoms): 3 to 5 s each on 8 vCPUs (AMD EPYC).", "G₀W₀ of the host in our DFT code (8 atoms): 7 s on 16 vCPUs (AMD EPYC).", "G₀W₀ of a doped supercell in our DFT code (48 atoms): 42 s on 16 vCPUs (AMD EPYC)."]}